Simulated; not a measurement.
{"formula": "CsK2SbS4", "space_group": "I-42m", "property": "band gap", "method": {"name": "HSE06, without phonons or spin–orbit coupling, but for the values that name the coupling", "program": "dft", "known_error": "In our tests on 150 semiconductors to which it gave 1 to 4 eV, HSE06 missed the measured gap by 0.3 eV on average, and was up to about 1 eV too narrow in ionic ones."}, "notes": ["The change that spin–orbit coupling makes to the gap is from HSE06 made self-consistent with it.", "Coordinates of k are in the reciprocal axes of the conventional cell."], "structure": {"cell": {"a": 7.937, "c": 8.725}, "sites": [["Cs", "2a", 0, 0, 0], ["K", "4d", 0, 0.5, 0.25], ["Sb", "2b", 0, 0, 0.5], ["S", "8i", 0.1747, 0.1747, 0.3534]], "relaxed_in": "r²SCAN+rVV10", "starting_structure": "a calculated one from the Alexandria database"}, "values": {"band_gap_eV": 3.57, "gap_type": "direct", "valence_top_at": "zone-boundary point k = (0, 0, 1)", "conduction_bottom_at": "zone-boundary point k = (0, 0, 1)", "least_direct_gap_eV": 3.57, "band_gap_with_spin_orbit_eV": 3.56, "least_direct_gap_with_spin_orbit_eV": 3.56}, "ground_state": {"method": "r²SCAN+rVV10", "program": "dft", "energy_above_hull_meV_per_atom": 55, "band_gap_eV": 2.77, "band_gap_with_spin_orbit_eV": 2.76, "magnetic_order": "none"}, "notes_on_the_results": {"notes": ["The conduction bands are as low at Γ, to within 0.01 eV."]}, "run_times": {"this_property": ["HSE06 single point, 2 runs (8 atoms): 10 s (16 k-points) and 15 s (32 k-points) on 16 vCPUs.", "HSE06+SOC single point (8 atoms, 16 k-points): 54 s on 16 vCPUs (Intel Xeon).", "Together these used 21 vCPU-minutes."]}}